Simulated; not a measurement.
{"formula": "As", "space_group": "Cmce", "property": "Seebeck coefficient against doping and temperature", "of": {"carriers": "holes"}, "method": {"name": "Boltzmann equation at a constant relaxation time, on HSE06's bands with spin–orbit coupling, as our own script fitted them to its levels and r²SCAN's", "program": "The DFT code and BoltzTraP2 26.3.1", "known_error": "In our tests on five undoped semimetals at 300 K, it had the wrong sign in two, and missed the measured coefficients by 8 to 79 μV/K, while it gave another, Fe₂VAl, a false gap of about 1 eV. In later tests with the DFT code on ScAs and WSi₂, whose bands overlap by over 1 eV, it had the right signs, and missed their small coefficients by up to 7 μV/K. In our tests on 16 doped crystals with gaps under 1 eV in r²SCAN, it missed 66 measured coefficients by 20 μV/K in the median, and nine in ten by under 70."}, "notes": ["BoltzTraP2 interpolated the bands from 314 k-points that symmetry leaves distinct, and misses further points near the edges by about 1 meV.", "The undoped values hang on the gap, and the coefficient above all on the assumption that electrons and holes have the same relaxation time. At 300 K they hold only for a perfect crystal, since a real one's defects can outnumber so few carriers.", "Each mass is that of one parabolic band with as many holes and the same conductivity or Seebeck coefficient. Those are of the holes alone, and count the undoped crystal's own among them.", "The values without an axis are for grains of all orientations side by side.", "While one sign of carrier conducts, the coefficient depends on how the relaxation time changes with energy, and not on its length. The second set of values has scattering in proportion to the density of states, which in doped crystals missed measurements by more, nearly always falling short, and sometimes had the wrong sign.", "Doping only moves the Fermi level in the static crystal's bands, which is crude at 10²¹ per cm³. Phonon drag and polarons are left out, and whether the crystal can be so doped or so heated isn't calculated."], "caution": "Some of these results are doubtful; see the notes after them.", "values": {"net_doping_per_cm3": [1e+18, 1e+19, 1e+20, 1e+21], "seebeck_coefficient_microvolt_per_K": {"300 K": [371, 186, 58, null], "600 K": [44, 259, 120, null], "900 K": [-71, 137, 182, null]}, "seebeck_coefficient_with_scattering_by_density_of_states_microvolt_per_K": {"300 K": [317, 140, 31, null], "600 K": [-35, 196, 65, null], "900 K": [-82, 62, 95, null]}, "seebeck_coefficient_by_axis_microvolt_per_K": {"a": {"300 K": [392, 204, 69, null], "600 K": [229, 293, 142, null], "900 K": [71, 251, 217, null]}, "b": {"300 K": [376, 191, 60, null], "600 K": [-114, 244, 114, null], "900 K": [-191, 12, 156, null]}, "c": {"300 K": [364, 179, 53, null], "600 K": [174, 258, 115, null], "900 K": [59, 215, 185, null]}}, "conductivity_over_relaxation_time_1e18_per_ohm_m_s": {"300 K": [0.079, 0.76, 6.4, null], "600 K": [0.21, 0.72, 6.3, null], "900 K": [0.95, 1.1, 6.3, null]}, "conductivity_over_relaxation_time_by_axis_1e18_per_ohm_m_s": {"a": {"300 K": [0.03, 0.31, 3.3, null], "600 K": [0.071, 0.33, 3.5, null], "900 K": [0.35, 0.5, 3.8, null]}, "b": {"300 K": [0.076, 0.75, 6.6, null], "600 K": [0.3, 0.73, 6.4, null], "900 K": [1.5, 1.3, 6.0, null]}, "c": {"300 K": [0.13, 1.2, 9.3, null], "600 K": [0.26, 1.1, 9.0, null], "900 K": [1.0, 1.4, 9.1, null]}}, "undoped_seebeck_coefficient_microvolt_per_K": {"300 K": -156, "600 K": -115, "900 K": -98}, "undoped_seebeck_coefficient_with_scattering_by_density_of_states_microvolt_per_K": {"300 K": -259, "600 K": -153, "900 K": -98}, "undoped_seebeck_coefficient_by_axis_microvolt_per_K": {"a": {"300 K": 119, "600 K": 83, "900 K": 38}, "b": {"300 K": -345, "600 K": -246, "900 K": -210}, "c": {"300 K": 15, "600 K": 34, "900 K": 32}}, "undoped_conductivity_over_relaxation_time_1e18_per_ohm_m_s": {"300 K": 0.0055, "600 K": 0.21, "900 K": 0.97}, "undoped_conductivity_over_relaxation_time_by_axis_1e18_per_ohm_m_s": {"a": {"300 K": 0.0014, "600 K": 0.06, "900 K": 0.34}, "b": {"300 K": 0.0082, "600 K": 0.35, "900 K": 1.6}, "c": {"300 K": 0.0069, "600 K": 0.23, "900 K": 1.0}}, "undoped_carriers_of_each_sign_per_cm3": {"300 K": 2.5e+16, "600 K": 1.1e+18, "900 K": 5.5e+18}, "fermi_level_below_the_valence_band_top_eV": {"300 K": [-0.05, 0.02, 0.17, null], "600 K": [-0.13, -0.03, 0.16, null], "900 K": [-0.14, -0.08, 0.13, null]}, "conductivity_mass_in_electron_masses": {"300 K": [0.36, 0.37, 0.44, null], "600 K": [0.4, 0.4, 0.45, null], "900 K": [0.43, 0.43, 0.45, null]}, "seebeck_mass_in_electron_masses": {"300 K": [0.39, 0.4, 0.42, null], "600 K": [0.42, 0.42, 0.48, null], "900 K": [0.5, 0.51, 0.6, null]}, "highest_power_factor_over_relaxation_time_1e10_W_per_m_K2_s": {"300 K": 12, "600 K": 33, "900 K": 56}, "doping_at_that_power_factor_per_cm3": {"300 K": 7e+20, "600 K": 8e+20, "900 K": 8e+20}, "seebeck_coefficient_at_that_power_factor_microvolt_per_K": {"300 K": 50, "600 K": 82, "900 K": 105}, "with_a_coefficient_of_at_least_100_microvolt_per_K": {"highest_power_factor_over_relaxation_time_1e10_W_per_m_K2_s": {"300 K": 2.8, "600 K": 12}, "doping_at_that_power_factor_per_cm3": {"300 K": 2e+19, "600 K": 2e+20}, "seebeck_coefficient_at_that_power_factor_microvolt_per_K": {"300 K": 136, "600 K": 100}}, "gap_of_these_bands_eV": 0.28}, "structure": {"cell": {"a": 3.653, "b": 11.128, "c": 4.632}, "sites": [["As", "8f", 0, 0.1073, 0.0699]], "relaxed_in": "r²SCAN+rVV10", "starting_structure": "a measured one from the Crystallography Open Database"}, "ground_state": {"method": "r²SCAN+rVV10", "program": "dft", "energy_above_hull_meV_per_atom": 0, "magnetic_order": "none"}, "notes_on_the_results": {"notes": ["The bands are r²SCAN's, corrected by a fit to HSE06's own levels at 87 k-points. Near the edges the fit misses a point that is left out of it by about 6 meV, on average.", "The bands have a gap of 0.28 eV, against a gap of 0.03 eV in r²SCAN with spin–orbit coupling.", "Within 0.3 eV of their top, the valence bands have maxima at the zone-boundary point k = (0, 1, 0) (one valley). Here k is in the reciprocal axes of the conventional cell. Valleys with a barrier of under 15 meV between them count as one.", "If the real crystal has a gap, even HSE06 may leave it too narrow or closed, since the structure was relaxed without one, which can move the bonds that set it.", "The undoped crystal's own electrons and holes change the coefficient by 10 μV/K or more up to 10¹⁹ per cm³ at 600 K and up to 10¹⁹ at 900 K, and the second set's often at heavier doping and lower temperature too. Those values, of which some even have their sign reversed, hang on the gap, and on giving electrons and holes the same relaxation time.", "A null Seebeck coefficient at one doping is where the Fermi level would lie over 0.5 eV beyond the gap, which wasn't calculated.", "The highest power factor is sought among the dopings of 10¹⁷ to 10²¹ per cm³ that give the coefficient the carriers' own sign, and leave the Fermi level within 0.5 eV of the gap. At 300 and 600 K its coefficient is under 100 μV/K in size, so the carriers' own conduction of heat would leave a poor thermoelectric.", "The remaining notes are on the crystal's structure and ground state.", "The ground state's bands, in r²SCAN+rVV10, touch or overlap only slightly, and that functional can close a real gap."]}, "run_times": {"this_property": ["r²SCAN single point, 2 runs (4 atoms): 6 s (120 k-points) and 27 s (2,160 k-points) on 4 vCPUs (AMD EPYC).", "r²SCAN single point with band energies, 2 runs (4 atoms, 480 k-points): 9 s (bands at 4 k-points) and 19 s (bands at 374 k-points) on 4 vCPUs (AMD EPYC).", "r²SCAN single point with band energies (4 atoms, 480 k-points, bands at 1,234 k-points): 10 s on 16 vCPUs (AMD EPYC).", "r²SCAN+SOC single point with band energies, 7 runs (4 atoms, 540 k-points): from 7 s (bands at 22 k-points) to 13 s (bands at 111 k-points) on 16 vCPUs (AMD EPYC), summing to 69 s.", "Gaussian-process model of a hybrid's correction to the bands, 4 runs: 1 s each on 4 vCPUs (AMD EPYC), summing to 4 s.", "HSE06+SOC single point with band energies, 3 runs (4 atoms, 72 k-points, light settings): from 32 s (bands at 20 k-points) to 42 s (bands at 25 k-points) on 16 vCPUs (AMD EPYC), summing to 1.8 min.", "BoltzTraP2, band interpolation and Boltzmann transport (4 atoms, 5 bands, 314 irreducible k-points): 24 s on 4 vCPUs (AMD EPYC).", "BoltzTraP2, band interpolation and search for valleys (4 atoms, 5 bands, 314 irreducible k-points): 19 s on 4 vCPUs (AMD EPYC).", "Together these used 57 vCPU-minutes."]}}